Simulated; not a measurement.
{"title": "A matched pair for the selective deposition of Ru: Ru(PhEt)(Et-chd), with no inhibitor, on Ru(0001) and on chlorinated HfO₂", "precursor": "Ru(PhEt)(Et-chd) [(1-ethyl-1,4-cyclohexadiene)(ethylbenzene)ruthenium]", "co-reactant": "H₂ [hydrogen]", "series": ["Selective deposition: each precursor, with no inhibitor, on two surfaces. The first is bare Ru(0001), and the second is chlorinated monoclinic HfO₂(-111), with 2.3 terminal Cl and 6.9 bridging Cl per nm²", "Selective deposition: Ru(PhEt)(Et-chd) [(1-ethyl-1,4-cyclohexadiene)(ethylbenzene)ruthenium], with no inhibitor, on two surfaces. The first is bare Ru(0001), and the second is each member in turn"], "method": "Plane-wave PAW DFT, on periodic slabs. Learned potentials quenched any glass and proposed the poses and paths, and r²SCAN+rVV10 refined the lowest, so it gives the structures, bond lengths and charges. The other functionals' energies are single points on those structures, with hybrids only where the slab has a gap. A lower pose or path may exist, and only a few sorts of first reaction were searched.", "known_errors": "Such calculations failed our test of whether they predict a measured selectivity. A kinetic rule, which we fixed beforehand, turned their energies into a call of growth on one surface, on the other, or with no selectivity. It was right for 22 of 50 published cases (44%), where always saying “no selectivity” is right for 25. Of the 25 selective cases it got 6 and had 3 backwards, and it called 9 of the other 25 selective. Where all the functionals agreed it was right for 19 of 38. On 24 further cases it got 11, as does that same guess. This tests the slabs, the energies and that rule together, and says nothing of any one energy's accuracy. The simpler comparisons of rates that are given here weren't tested themselves, and neither they nor the methods' agreement should be read as a forecast of whether or where a film grows. Each surface is one small, ideal patch, which is taken to stay as it is. A rate is that of the most reactive site that was found, however scarce, so a face with few such sites can seem as reactive as one with many. Steps, grain boundaries, dirt, later reactions, the precursor's decomposition in the gas and the growth of nuclei are left out, so a ratio of first steps' rates isn't a film's selectivity. This method's transition states missed our check against measurements: r²SCAN+rVV10 put 18 of 19, mostly of small molecules on silicon and metals, lower against the gas than experiments do, and was off by 0.38 eV on average (76% of their mean size, or 3.7 decades in a rate at 250 °C), and rev-vdW-DF2 by 0.30 eV (59%). A second check judged r²SCAN+rVV10's mean errors by pass marks that we fixed beforehand. Its measurements are mostly of small molecules, and its desorptions mostly of weakly bound ones, near 200 K. The 55 free-energy barriers to desorption from metals were 22% off, mostly too high, which passes, but is no better than guessing one value for all (rev-vdW-DF2 was 30% off, mostly too low, and misses). Without Au and Ag r²SCAN+rVV10's error is 32%, which would miss. The 31 on bare oxides and graphite were 18% off, which passes (rev-vdW-DF2 was 29% off, and misses). The 20 prefactors of desorption were 1.5 decades off, mostly too high, which only just passes, but is no better than guessing one value for all. The 16 free-energy barriers to a first reaction on metals were 26% off, mostly too low, which misses (rev-vdW-DF2 was 26% off, mostly too low, and misses). The 14 free-energy barriers to a layer's decomposition on metals were 51% off, mostly too high, which misses, and is no better than guessing one value for all (rev-vdW-DF2 was 50% off, and misses). The worst was four times too high, in a perfect layer that left its fragments no free site, and 3 more layers gave no value. The 10 chances that a precursor reacts at a collision were 4.2 decades off, too high in 8, which misses, and is no better than guessing one value for all (rev-vdW-DF2 was 4.0 decades off, too high in 8, and misses). About half of those references are our estimates from the dose that saturates a face, whereas the calculation is for its best site. The 12 chances that H₂ or CH₄ reacts at a collision with a metal were 1.6 decades off, too high in 12, which passes (rev-vdW-DF2 was 1.0 decades off, too high in 10, and passes). The 43 full layers' densities were 27% off, which misses. On metals the outcome was right for 42 of 43 molecules that react on heating, and 18 of 27 that leave whole, which misses. Another 5 of its slowest cases hadn't ended. No rate was checked for a precursor of Mo, Ru or Hf, on a native oxide, or for any precursor on a layer.", "definitions": "Energies are electronic ones, in eV, with no zero-point term. A binding energy, a top and a reaction energy count from the surface and the molecule apart, and are negative where they lie lower. A reaction's top is its highest saddle, or what stands in for one, and its products may lie higher still. Its barrier is that top above the whole molecule's bound state, as it's given. No barrier was searched between that state and the gas or a path's start, so the desorption barrier is taken as the binding's size. A reaction's values are those of the site where its path was followed, and its product may lie lower at another. A table of the fastest reaction's rates takes each method's own fastest at each temperature. A star marks what is bound to the surface, and ·H a molecule or ligand that has taken up a hydrogen.", "rates": {"about": "Rates are by transition-state theory, from each named method's energies on r²SCAN+rVV10's structures, with a value for each temperature. The spread is the range of the methods' logarithms. rev-vdW-DF2 and optB88-vdW are close kin, so their agreement shows little. Gases are ideal, with their translation, rigid rotation, symmetry number and spin. Calculated vibrations are r²SCAN+rVV10's harmonic ones, of the whole molecule and of the surface's light atoms that it engages. A small imaginary one counts as real, and any under 50 cm⁻¹ is raised to that. Estimated vibrations come from a rule of ours, which turns a gas's rigid motions into soft vibrations and is fitted to calculated ones, so their prefactors are only typical ones. On 919 calculated states, most of them outside that fit, it misses the free energy's thermal part by 12% on average (about 13-fold in a rate at 280 °C), and by far more with bulky ligands, so it's shifted to match a like calculated state where there is one. Every site is taken to cover 0.2 nm², to match the calculated one, to ignore its neighbours and to trap each molecule that strikes it while it's empty. Desorption follows from that by detailed balance. “At once” marks a constant over kT/h, about 10¹³ s⁻¹, where this theory fails and no spread is given. A reaction's rate is how fast an unreacted site is converted for good, if that were its only reaction. A product can fall back until its by-product leaves, or until a further step uses it up, which is assumed to take a second. Only the time that a site spends unreacted is counted, so a rate can exceed that step's. An H atom that splits off an arriving molecule on a metal is assumed not to return. The rate includes the wait for a molecule, so it can't exceed the collisions, and methods that all reach that limit may still differ on the barrier. Tunnelling, other conformers and a weakly bound molecule's free gliding are left out, so the spread isn't the whole error. These are single steps on an ideal face, and not rates of growth.", "celsius": [150, 250, 350], "pressures_Pa": {"precursor": 10, "co-reactant": 100}}, "surfaces": {"Ru(0001)": {"is": "bare Ru(0001)", "work_function_eV": {"r²SCAN+rVV10": 5.15}}, "chlorinated HfO₂": {"is": "chlorinated monoclinic HfO₂(-111), with 2.3 terminal Cl and 6.9 bridging Cl per nm²", "note": "Its Cl are crowded, as close as about 3 Å, so taking one off also releases strain.", "slab's_band_edges_from_the_vacuum_eV": {"r²SCAN+rVV10": {"highest_filled": -7.85, "lowest_empty": -4.2}, "HSE06-D3(BJ)": {"highest_filled": -8.45, "lowest_empty": -3.81}}}}, "precursor_on_the_clean_surfaces": {"Ru(0001)": {"cell": "1.01 nm², 64 atoms before the gas, 3×3 k-points and 510 eV", "doubts": ["Some of these results are doubtful; see the notes after them."], "whole_molecule": {"held_by": "4 bonds between its Ru and the face's Ru and 4 bonds between its C and the face's Ru", "shortest_distances_Å": {"its Ru to the face's Ru": 2.38, "its C to the face's Ru": 2.14}, "its_most_stretched_bond": "Ru–C, by 91%", "bader_charge_of_the_bound_molecule_e": -0.54, "binding_energy_eV": {"r²SCAN+rVV10": -3.4, "rev-vdW-DF2": -2.82, "optB88-vdW": -2.79, "spread": "0.61 eV (18%)"}, "vibrations": "calculated", "desorption": {"log10_rate_constant_per_second": {"r²SCAN+rVV10": [-23.3, -15.2, -9.8], "rev-vdW-DF2": [-16.3, -9.6, -5.1], "optB88-vdW": [-16.0, -9.3, -4.9], "spread": [7.3, 5.9, 4.9]}}}, "fastest_reaction_by_r²SCAN+rVV10_at_250_C": {"equation": "Ru(PhEt)(Et-chd) → Ru(PhEt)* + Et-chd*", "doubts": ["Some of these results are doubtful; see the notes after them."], "sort": "scission of its Ru–Et-chd bond", "lengths_at_its_top_Å": {"Ru–C, parting": 2.86}, "bader_charge_of_the_gas's_atoms_at_its_end_e": -0.43, "barrier_eV": {"r²SCAN+rVV10": 1.29, "rev-vdW-DF2": 1.16, "optB88-vdW": 0.97, "spread": "0.32 eV (25%)"}, "top_eV": {"r²SCAN+rVV10": -2.11, "rev-vdW-DF2": -1.66, "optB88-vdW": -1.82, "spread": "0.45 eV (21%)"}, "reaction_energy_eV": {"r²SCAN+rVV10": -4.92, "rev-vdW-DF2": -4.2, "optB88-vdW": -4.24, "spread": "0.72 eV (15%)"}, "vibrations": "calculated", "notes_on_the_results": {"doubts": ["Its saddle is that of one stage of the reaction, and wasn't joined to the reactants and the product, so a higher one may lie on the way.", "On its path the molecule comes near its periodic image, so the values include that contact."]}}, "notes_on_the_results": {"doubts": ["The bound molecule comes within 2.3 Å of its periodic image, so its energy includes that contact.", "The bound molecule has a bond far longer than in the gas (Ru–C, by 91%), so it's only loosely called whole. Its binding, and the barriers that count from it, are those of a molecule that has already opened or partly come apart."]}}, "chlorinated HfO₂": {"cell": "1.31 nm², 120 atoms before the gas, 1×1 k-points and 540 eV", "doubts": ["Some of these results are doubtful; see the notes after them."], "whole_molecule": {"held_by": "no bond or hydrogen bond, going by distances", "shortest_distances_Å": {"its H to the face's Cl": 2.79}, "bader_charge_of_the_bound_molecule_e": 0.03, "binding_energy_eV": {"r²SCAN+rVV10": -0.81, "rev-vdW-DF2": -0.74, "optB88-vdW": -1.06, "HSE06-D3(BJ)": -1.01, "spread": "0.32 eV (40%)"}, "vibrations": "calculated", "desorption": {"log10_rate_constant_per_second": {"r²SCAN+rVV10": [9.6, 11.2, 12.3], "rev-vdW-DF2": [10.4, 11.9, 12.8], "optB88-vdW": [6.6, 8.8, 10.2], "HSE06-D3(BJ)": [7.2, 9.3, 10.6], "spread": [3.8, 3.1, 2.6]}}}, "fastest_reaction_by_r²SCAN+rVV10_at_250_C": {"equation": "Ru(PhEt)(Et-chd) → Ru(PhEt)* + Et-chd", "doubts": ["Some of these results are doubtful; see the notes after them."], "sort": "loss of its Et-chd to the gas", "lengths_at_its_top_Å": {"Ru–C, parting": 2.14, "Ru–Cl, forming": 2.42}, "barrier_eV": {"r²SCAN+rVV10": 1.9, "rev-vdW-DF2": 1.89, "optB88-vdW": 1.8, "HSE06-D3(BJ)": 1.96, "spread": "0.16 eV (8%)"}, "top_eV": {"r²SCAN+rVV10": 1.1, "rev-vdW-DF2": 1.15, "optB88-vdW": 0.74, "HSE06-D3(BJ)": 0.95, "spread": "0.41 eV (37%)"}, "vibrations": "calculated and estimated", "notes_on_the_results": {"doubts": ["A constrained structure stands in for its transition state, so its rate is rough. Its final products' energy isn't known, so its rate is an upper limit."]}}, "notes_on_the_results": {"doubts": ["The bound molecule comes within 2.9 Å of its periodic image, so its energy includes that contact."]}}}, "co_reactant_on_the_clean_surface": {"Ru(0001)": {"cell": "1.01 nm², 64 atoms before the gas, 3×3 k-points and 510 eV", "doubts": ["Some of these results are doubtful; see the notes after them."], "whole_molecule": {"held_by": "2 bonds between its H and the face's Ru", "shortest_distances_Å": {"its H to the face's Ru": 1.7}, "its_most_stretched_bond": "H–H, by 28%", "bader_charge_of_the_bound_molecule_e": -0.07, "binding_energy_eV": {"r²SCAN+rVV10": -0.68, "rev-vdW-DF2": -0.51, "optB88-vdW": -0.43, "spread": "0.25 eV (37%)"}, "vibrations": "calculated", "desorption": {"log10_prefactor_per_second_at_250_C": 14.7, "log10_rate_constant_per_second": {"r²SCAN+rVV10": [7.1, 8.5, 9.5], "rev-vdW-DF2": [9.1, 10.2, 10.9], "optB88-vdW": [10.1, 11.0, 11.6], "spread": [3.0, 2.5, 2.1]}}}, "fastest_reaction_by_r²SCAN+rVV10_at_250_C": {"equation": "H₂ → H* + H*", "doubts": ["Some of these results are doubtful; see the notes after them."], "sort": "scission of its H–H bond", "lengths_at_its_top_Å": {"H–H, parting": 1.17}, "bader_charge_of_the_gas's_atoms_at_its_end_e": -0.56, "barrier_eV": {"r²SCAN+rVV10": 0.02, "rev-vdW-DF2": 0.03, "optB88-vdW": 0.04, "spread": "0.02 eV"}, "top_eV": {"r²SCAN+rVV10": -0.66, "rev-vdW-DF2": -0.48, "optB88-vdW": -0.38, "spread": "0.28 eV (42%)"}, "reaction_energy_eV": {"r²SCAN+rVV10": -1.38, "rev-vdW-DF2": -1.17, "optB88-vdW": -1.04, "spread": "0.34 eV (25%)"}, "vibrations": "calculated", "notes_on_the_results": {"doubts": ["By r²SCAN+rVV10 at 250 °C its H could return within a second, so its rate holds only if that H is carried off."]}}, "log10_rate_of_the_fastest_reaction_per_site_per_second": {"r²SCAN+rVV10": [6.3, 6.2, 6.2], "rev-vdW-DF2": [6.3, 6.2, 6.2], "optB88-vdW": [6.3, 6.2, 6.2], "spread": [0.0, 0.0, 0.0]}, "notes_on_the_results": {"doubts": ["The bound molecule has a bond far longer than in the gas (H–H, by 28%), so it's only loosely called whole."]}}}, "comparison": {"about": "These are calculated steps on ideal slabs, and no forecast of whether or where a film grows, even where the methods agree. A rule that we built on such steps called 22 of 50 published cases of selective deposition rightly (44%), where always saying “no selectivity” gets 25. What follows comes from the same states as the rates above. The precursor's uptake is how often an empty site gains it for at least a second. Where the bound molecule stays that long, every collision is assumed to count, less any that a calculated saddle before that state turns back. Otherwise it's the collisions times the chance of its likeliest reaction that leaves its central atom there. It has a range where a product can fall back or carry that atom off, or where the whole molecule, if it ignored its neighbours, would fill most sites but leaves within a second, as the further step that uses that state up takes a second or no time. Where r²SCAN+rVV10 has a by-product leave within that second, its calculated exit is the further step, and gives no range.", "log10_of_the_precursor's_uptake_on_Ru(0001)_over_that_on_chlorinated HfO₂": {"rev-vdW-DF2": [22.9, 20.0, 18.0], "optB88-vdW": [18.0, 16.1, 14.7]}, "at_250_C": "By r²SCAN+rVV10, on Ru(0001) the precursor binds by 3.4 eV and stays, and is assumed to be taken up at every collision, which is an upper limit, as any barrier on its way in is left out. On Ru(0001) its bound state already has a bond far longer than in the gas, and so is partly reacted. On chlorinated HfO₂ the precursor is taken up by reacting (Ru(PhEt)(Et-chd) → Ru(PhEt)* + Et-chd), at under 10^-10 s⁻¹. On chlorinated HfO₂ the top is no saddle, so the rate is rough. On chlorinated HfO₂ part of that reaction's way has no calculated top, so the rate may be too high. On chlorinated HfO₂ that reaction may have an easier way than the one that is given, so the rate may be too low. Its calculated uptake is at least tenfold faster on Ru(0001) by all 3 methods."}}